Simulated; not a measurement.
{"property": "binding of a point defect to a dislocation", "host": "AlP", "host_structure": "zinc-blende", "dislocation": "30° Shockley partial", "burgers_vector": "1/6⟨112⟩, 2.24 Å long", "line": "⟨110⟩", "glide_plane": "{111}", "core": "P core", "form": "glide set, with its core atoms paired along the line", "defect": "interstitial H", "series": ["Interstitials at the 30° Shockley partial (P core) in AlP, by defect", "Interstitial H at the dislocations of AlP, by dislocation"], "definition": "The defect's energy in the perfect crystal less that at its best place found at the core, each over the same cell without it, so that a positive value means attraction. The defect is defined by the atoms added and removed, and may take any shape. The main value has the Fermi level at the middle of each method's own gap, and on each side the charge that HSE06 makes stable there, among those found. The cores' own bands keep their filling.", "cell": "A periodic cell of 576 atoms, 15.5 Å long along the line, has two straight dislocations of opposite sign, joined by a ribbon of intrinsic stacking fault. Each lies 19 Å from the nearest other, and the cell was strained to cancel its mean stress, except along the line. The two cores are chemically unlike, and can carry opposite charges, which shifts each one's electrostatic potential. One dislocation takes the defect.", "method": "Plane-wave PAW DFT in our DFT code, at 0 K, with no vibrations or spin–orbit coupling. Every run has a cutoff of 330 eV (the middle of its fade, and below the program's default for many elements) and Gaussian smearing of 0.01 eV. r²SCAN relaxed the structures, at its own lattice. The values in HSE06 and a dielectric-dependent r²SCAN hybrid (13.6% exact exchange, which is 1/ε∞ in r²SCAN) are single points on those. Each supercell's energy follows our DFT code's search for lower electronic states, magnetic ones included. The reference is a perfect supercell of 576 atoms with the same length along the line. Forces are under 0.02 eV/Å, at the k-point (¼, ¼, ¼). Charged cells have Kumagai and Oba's correction, with r²SCAN's static permittivity (a mean of 9.5), and the two cells are aligned by the potential at the atoms farthest from the cores. A charge counts only where our own test finds its carriers bound to the defect, and not spread through the cell or along a core. A carrier that only a hybrid's own relaxation would trap is missed.", "search": "At the core the learned potential PET-MAD made 96 relaxations, from unlike hollows and other places and from random leaps. At each charge of the main search another learned potential relaxed 76 starts. DFT relaxed 18 structures: the lowest of those, and at other charges its own lowest and some with a bond opened. The perfect crystal was searched likewise, with 10 in DFT.", "known_errors": "This kind of calculation missed its small check against measurements. In Si, r²SCAN binds neutral O 44% and neutral B 90% more strongly than measured, and neutral Au 53% more weakly, though measurements average over sites. A weaker check of sites, mostly against images of nitride alloys, passed with 9 of 10: in eight cases in GaN, AlN and diamond (four from one experiment) r²SCAN puts the solute on the observed side of the core, as its size alone would, and in GaN it picks the dislocation that gathers more Al, but not the one that gathers more Mg. Binding energies in other hosts, and the charge levels, are unchecked. In 15 repeats, a cell with 1.8 times the atoms changed r²SCAN's binding by 0.025 eV (3%) on average, and by up to 0.08 eV (20%) for a charged dopant in GaAs. In 5, a longer line changed it by 0.016 eV (1%) on average. In 29 random cases, two searches from different seeds, one twice as wide and neither with exchanges of atoms, gave main values within 0.05 eV in 25. For a vacancy and an interstitial in SiC they differed by 0.6 and 0.7 eV (19 and 66%). In 6 cases the energy at some charge differed by over 0.1 eV, so the other charges and the levels are less sure. On 67 bindings in 14 semiconductors, r²SCAN in VASP differed by 0.024 eV (2%) on average, and at most by 0.18 eV (43%), for Cu in InP. That leaves out five in which VASP ended in another spin state, and those in which it gave no value. In 58 tests of r²SCAN, PBEsol and RPBE on small cells, these settings gave forces within 0.5% of those at 600 eV with the default cores.", "doubts": ["A charged defect's binding here includes the electrostatic potential of a charged line, which depends on the distance to the other core, and in a real crystal on its screening.", "Some of these results are doubtful; see the notes after them."], "charge": {"at_the_core": -1, "in_the_perfect_crystal": 1}, "binding_energy_eV": {"r²SCAN": 1.39, "HSE06": 1.1, "dielectric-dependent r²SCAN hybrid": 1.3}, "agreement": "All find attraction. They span 0.29 eV, or 23% of their mean size.", "by_charge": {"+3": {"r²SCAN at the core": "changes the other dislocation's bonds, probably by passing carriers to it", "r²SCAN in the perfect crystal": "not calculated"}, "+1": {"r²SCAN at the core": "1 P at 1.44 Å, 0.0 μB", "r²SCAN in the perfect crystal": "1 P at 1.43 Å, 0.0 μB", "binding_eV": {"r²SCAN": 0.2, "HSE06": 0.22}}, "0": {"r²SCAN at the core": "1 P + 1 Al at 1.65–1.76 Å, 1.0 μB, and metastable, as freeing carriers to a band gains 0.71 eV", "r²SCAN in the perfect crystal": "2 Al + 1 P at 2.00–2.09 Å, 1.0 μB"}, "−1": {"r²SCAN at the core": "1 P at 1.42 Å, 0.0 μB", "r²SCAN in the perfect crystal": "2 Al at 1.92–1.93 Å, 0.0 μB", "binding_eV": {"r²SCAN": 1.65, "HSE06": 1.57}}}, "charge_levels": {"about": "Transitions between the charges that count, in eV above the perfect crystal's valence edge, so with no shallow, hydrogen-like ones. HSE06 has only the charges that r²SCAN makes stable, or nearly so, in or near its gap, at the core or in the crystal. The core's are given only within the window in which the clean core stays neutral, as judged by the clean array's bands and by opening a bond to trap two carriers.", "r²SCAN": {"crystal's_gap": 1.92, "in_the_perfect_crystal": {"+1/−1": 1.09}, "window": [1.04, 1.38], "at_the_core": "none found", "binding_eV_with_the_Fermi_level_at_the_window's_ends": [1.55, 1.65]}, "HSE06": {"crystal's_gap": 2.28, "in_the_perfect_crystal": {"+1/−1": 1.38}, "window": [1.08, 1.72], "at_the_core": "none found", "binding_eV_with_the_Fermi_level_at_the_window's_ends": [0.97, 1.57]}}, "by_place": {"about": "r²SCAN's binding at each unlike place that it relaxed, with the charge +1 there and in the perfect crystal. It leaves out 2 where the defect didn't hold that charge or the other dislocation changed, which may be lower.", "columns": ["x from the core's middle (Å)", "y", "the clean site's volume (% over the crystal's)", "nearest atoms", "binding (eV)"], "rows": [[1.2, 2.5, 4.2, "1 P at 1.44 Å", 0.2], [1.2, 2.6, 2.5, "1 P at 1.44 Å", 0.19]]}, "structures_in_r²SCAN": {"about": "Of the main states. Atoms are given in Å from the guest, with z along the line, and at the core y normal to {111}. The crystal's nearest neighbours are 2.37 Å apart. An interstitial's clean site is the six nearest atoms of the clean cell. A Löwdin charge depends on its basis, and suits only a comparison of the two places.", "clean_core": {"period_ang": 7.75, "in_7.75_ang_of_line": {"rings_of_3_4_5_or_7_atoms": {"5": 3}, "atoms_without_their_four_usual_neighbours": {"P bonded to 3 Al and 1 P": 2}}, "shortest_and_longest_bonds_ang": {"Al–P": [2.32, 2.46], "P–P": [2.28, 2.28]}, "least_and_greatest_bond_angle_deg": [90, 125]}, "at_the_core": {"ang_from_the_core's_middle": 0.8, "side": "the extra half-plane's (compressed)", "clean_site's_Voronoi_volume_percent_over_the_crystal's": 1.8, "electron's_potential_energy_at_the_clean_site_over_the_far_atoms'_eV": -0.52, "nearest_atoms": "1 P at 1.42 Å", "host_atoms_that_moved_over_0.3_bonds": 1, "Lowdin_charge_e": 0.05, "moment_added_to_the_cell_muB": 0.0, "charge_correction_eV": 0.08, "atoms": ["H 0.00 0.00 0.00", "P 0.24 -0.03 1.40", "Al -1.74 0.91 -1.89", "Al 2.37 0.94 1.27", "P 0.15 0.00 -2.88", "Al 0.24 -2.38 1.63", "Al -1.81 0.96 2.05", "P -2.91 0.15 0.07", "Al 0.22 -2.24 -2.32", "P 1.32 -3.06 -0.37", "P 3.41 0.13 -0.68", "Al 2.24 0.90 -2.65", "Al -3.05 -2.23 -0.07", "P -1.44 3.26 -1.44", "P 2.04 3.27 0.86", "P -1.99 -3.08 1.84", "P -1.98 -3.06 -2.04", "Al 3.52 -2.23 -0.51", "Al 0.84 4.01 -1.15"]}, "in_the_perfect_crystal": {"nearest_atoms": "1 P at 1.43 Å", "host_atoms_that_moved_over_0.3_bonds": 0, "Lowdin_charge_e": -0.05, "moment_added_to_the_cell_muB": 0.0, "charge_correction_eV": 0.08, "atoms": ["H 0.00 0.00 0.00", "P 0.00 1.43 0.00", "Al 0.00 -1.87 0.00", "Al -1.17 1.93 -2.02", "Al -1.17 1.93 2.03", "Al 2.35 1.93 0.00", "P -2.29 -2.15 0.00", "P 1.15 -2.15 -1.99", "P 1.15 -2.15 1.99", "P -3.36 1.06 -1.93", "P -3.36 1.06 1.94", "P 0.01 1.06 -3.88", "P 0.01 1.06 3.88", "P 3.36 1.06 -1.94", "P 3.36 1.06 1.95", "Al -3.36 -1.32 -1.97", "Al -0.02 -1.32 -3.89", "Al -3.36 -1.32 1.97", "Al -0.02 -1.32 3.90", "Al 3.39 -1.32 -1.93", "Al 3.39 -1.32 1.93"]}}, "notes_on_the_results": {"doubts": ["In r²SCAN the clean cell would itself take up charge at that Fermi level, so the neutral line isn't the true reference there."]}, "run_times": ["r²SCAN relaxation of the host alone in the dipole's cell, with a search for lower electronic states, in our DFT code (576 atoms): 26 s on one H100.", "a search of a defect's sites and shapes, with the learned potential PET-MAD, 2 runs (576 atoms): 450 to 529 s each on 16 vCPUs (AMD EPYC 9755).", "r²SCAN relaxation of the defect in the dipole's cell, with a search for lower electronic states, in our DFT code, 18 runs (577 atoms): 26 to 133 s each on one H100.", "relaxations with a learned potential, and not DFT, 10 runs (577 atoms): 12 to 31 s each on one shared H100.", "r²SCAN relaxation of the host after the guest has left, in the dipole's cell, with a search for lower electronic states, in our DFT code, 2 runs (576 atoms): 32 to 42 s each on one H100.", "HSE06 single point of the defect in the dipole's cell, with a search for lower electronic states, in our DFT code, 2 runs (577 atoms): 47 to 48 s each on one H100.", "HSE06 single point of the host alone in the dipole's cell, with a search for lower electronic states, in our DFT code (576 atoms): 45 s on one H100.", "r²SCAN relaxation of carriers that the clean core traps, in the dipole's cell, with a search for lower electronic states, in our DFT code, 2 runs (576 atoms): 28 to 35 s each on one H100.", "HSE06 single point of carriers that the clean core traps, in the dipole's cell, with a search for lower electronic states, in our DFT code (576 atoms): 48 s on one H100.", "dielectric-dependent r²SCAN hybrid single point of the defect in the dipole's cell, with a search for lower electronic states, in our DFT code (577 atoms): 68 s on one H100.", "dielectric-dependent r²SCAN hybrid single point of the host alone in the dipole's cell, with a search for lower electronic states, in our DFT code (576 atoms): 65 s on one H100.", "r²SCAN relaxation of the host alone in the perfect supercell, with a search for lower electronic states, in our DFT code (576 atoms): 24 s on one H100.", "r²SCAN relaxation of the defect in the perfect supercell, with a search for lower electronic states, in our DFT code, 10 runs (577 atoms): 27 to 68 s each on one H100.", "HSE06 single point of the defect in the perfect supercell, with a search for lower electronic states, in our DFT code, 2 runs (577 atoms): 47 to 48 s each on one H100.", "HSE06 single point of the host alone in the perfect supercell, with a search for lower electronic states, in our DFT code (576 atoms): 44 s on one H100.", "dielectric-dependent r²SCAN hybrid single point of the defect in the perfect supercell, with a search for lower electronic states, in our DFT code (577 atoms): 73 s on one H100.", "dielectric-dependent r²SCAN hybrid single point of the host alone in the perfect supercell, with a search for lower electronic states, in our DFT code (576 atoms): 68 s on one H100."]}